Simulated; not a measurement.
{"formula": "ScOCl", "space_group": "Pmmn", "property": "refractive index and optical absorption", "method": {"name": "r²SCAN+rVV10 by independent particles, moved to HSE06's gap, without excitons, local fields, phonons or spin–orbit coupling", "program": "dft", "known_error": "In our tests on 54 crystals with direct gaps over 1.2 eV, it missed the refractive index measured below the gap by 3% on average, while Abbe numbers were about a quarter too high, and absorption near the edge was often only half the measured."}, "notes": ["Local fields would lower the index and the absorption most for light polarised perpendicular to its layers. In our tests on four layered semiconductors, that index less the one within the layers was 0.2 to 0.6 too high, so a large birefringence may be half the real one, and a small one many times too small or of the wrong sign.", "The remaining notes are on the crystal's structure and ground state.", "The gap in r²SCAN+rVV10 is typically 20 to 30% too narrow, by our tests."], "structure": {"origin_choice": 2, "cell": {"a": 3.46, "b": 3.941, "c": 8.097}, "sites": [["Sc", "2a", 0.25, 0.25, 0.1162], ["O", "2b", 0.25, 0.75, 0.0384], ["Cl", "2b", 0.25, 0.75, 0.6606]], "relaxed_in": "r²SCAN+rVV10", "starting_structure": "a calculated one from the Materials Cloud three-dimensional crystals database, as copied in the data set Massive Atomic Diversity"}, "values": {"refractive_index_at_long_wavelengths": 1.85, "electronic_permittivity": 3.42, "refractive_index_at_589_nm": 1.88, "refractive_index_at_589_nm_by_polarisation": {"along a": 1.94, "along b": 1.83, "along c": 1.87}, "birefringence_at_long_wavelengths": 0.1, "birefringence_at_589_nm": 0.109, "abbe_number": 38, "onset_of_direct_absorption_at_1_per_μm_eV": 6.08, "onset_above_band_gap_eV": 0.08, "onset_of_direct_absorption_at_10_per_μm_eV": 6.38, "direct_absorption_at_589_nm_per_μm": 0, "efficiency_of_an_ideal_solar_cell_0.5_μm_thick_by_direct_absorption_percent": 0.0}, "ground_state": {"method": "r²SCAN+rVV10", "program": "dft", "energy_above_hull_meV_per_atom": 18, "magnetic_order": "none"}, "notes_on_the_results": {"notes": ["Every transition is moved up by 1.22 eV, which makes the least direct gap 6.00 eV, as in HSE06. That is also its band gap.", "The transition across r²SCAN+rVV10's least direct gap, at Γ, is weak: its Kane energy 2|p|²/m is 0.60 eV, as a mean over polarisations (0.00 along a, 1.8 along b and 0.00 along c). The first transition at that point whose mean Kane energy is 1 eV or more lies 0.42 eV higher.", "Some polarisation reaches 1 per μm at 6.01 eV, and at 6.32 eV all of them do, a spread of 0.31 eV. By axis, it is first reached at 6.32 eV along a, 6.01 eV along b and 6.22 eV along c.", "Up to 13 eV, the mean ε₂, smoothed, has peaks of 5.3 at 7.3 eV, 6.1 at 9.1 eV and 3.4 at 11.2 eV.", "The onsets share the error of HSE06's gap. In our tests on crystals other than halides to which it gave 4 to 6 eV, HSE06 missed 14 measured band gaps by 0.4 eV on average, nearly always too narrow, and 28 edges of absorption by as much, either way.", "The remaining notes are on the crystal's structure and ground state.", "The crystal lies 18 meV per atom above another structure of this formula, one built by analogy with a form of YOCl, in space group R-3m."]}, "run_times": {"this_property": ["HSE06 single point with band energies (6 atoms, 64 k-points, bands at 3 k-points): 10 s on 16 vCPUs (AMD EPYC).", "r²SCAN+rVV10 single point with independent-particle optics, 2 runs (6 atoms, 144 k-points): 10 s (1 k-point for the optics, 24 empty bands) and 97 s (33 empty bands) on 4 vCPUs (AMD EPYC).", "Together these used 9.8 vCPU-minutes."]}}